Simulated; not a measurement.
{"formula": "Y3Ru4Si12", "space_group": "Cmce", "property": "vacancy", "of": {"defect": "Si vacancy", "site": ["Si", "8d", 0.2944, 0, 0], "charge": 0}, "method": {"name": "r²SCAN supercell, relaxed in a fixed cell", "program": "dft", "known_error": "In 25 pure metals the vacancy's energy was 0.3 eV from the measured one on average and up to 1.1 eV off; no alloy or metallic compound was checked, and of magnetic compounds only two oxides, whose O vacancies were 0.3 and 0.9 eV too high."}, "notes": ["It is in a supercell of 76 atoms that repeats every 10.1 Å.", "An element's sites are numbered in the order in which the structure lists them."], "caution": "Some of these results are doubtful; see the notes after them.", "values": {"formation_energy_with_its_atom_put_in_its_element_eV": 0.92, "the_same_with_no_atom_moved_eV": 1.34, "element_as": "Si (space group Fd-3m)", "change_of_net_moment_muB": 0.0}, "structure": {"cell": {"a": 18.462, "b": 8.107, "c": 8.111}, "sites": [["Y", "4a", 0, 0, 0], ["Y", "8e", 0.25, 0.2467, 0.25], ["Ru", "8d", 0.1689, 0, 0], ["Ru", "8f", 0, 0.127, 0.6273], ["Si", "8d", 0.2944, 0, 0], ["Si", "8f", 0, 0.1661, 0.3342], ["Si", "16g", 0.1171, 0.004, 0.7271], ["Si", "16g", 0.1171, 0.2271, 0.5053]], "relaxed_in": "r²SCAN", "starting_structure": "a calculated one from the Materials Project"}, "ground_state": {"method": "r²SCAN", "program": "dft", "energy_above_hull_meV_per_atom": 6, "magnetic_order": "none"}, "notes_on_the_results": {"notes": ["Of the sites that DFT relaxed, the cheapest is Si1.", "Relaxing moves the nearest atoms: 1 Ru by 0.09 Å outwards; 4 Si by 0.10 Å inwards.", "A learned potential (PET-OMat) gave DFT its first guesses, and found no other low minimum by pushing the atoms around this vacancy. Also relaxed: Si3, 0.68 eV higher (its largest move is Si's 0.23 Å); Si4, 0.71 eV higher (its largest move is Si's 0.23 Å); Si2, 1.29 eV higher (its largest move is Si's 0.12 Å). That comparison is only on the relaxation's coarser k-points.", "The crystal lies above a mixture that has elemental Si, so Si's chemical potential in it may be above the element's, which would raise the energy by as much."]}, "run_times": {"this_property": ["The learned potential PET-OMat, relaxations of a supercell with a vacancy (75 atoms, 4 defect positions): 41 s on 16 vCPUs (Intel Xeon).", "r²SCAN relaxation in a fixed cell, 5 runs (18 k-points): from 64 s (76 atoms, 5 steps) to 83 s (75 atoms, 6 steps) on 16 vCPUs (AMD EPYC), summing to 6.0 min.", "r²SCAN single point, 15 runs: from 15 s (38 atoms, 36 k-points) to 3.4 min (75 atoms, 120 k-points) on 16 vCPUs (AMD EPYC), summing to 22 min.", "Together these used 7.7 vCPU-hours.", "Its runs, timed or not, include those on the perfect crystal, but not any shared ones behind its element's energy."]}}